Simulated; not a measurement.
{"formula": "LaY2Ni3In3", "space_group": "Amm2", "property": "electric field gradients and quadrupole couplings", "method": {"name": "r²SCAN", "program": "our DFT code", "known_error": "In our tests on 74 crystals, 83 quadrupole couplings of various elements lay typically 10% from the measured ones, and within 25% four times in five, though small ones can be far off."}, "notes": ["The gradients are for atoms at rest. Vzz is the tensor's principal value of largest size. A coupling is the size of eQVzz/h, for the isotope's tabulated quadrupole moment Q (Stone, IAEA, INDC(NDS)-0833, 2021). A site's number counts its element's sites in the structure's order.", "Spin–orbit coupling is left out, which can move the gradients at and beside In. In our tests it moved some heavy elements' by next to nothing, and Bi's in Bi₂Se₃ by over half."], "caution": "Some of these results are doubtful; see the notes after them.", "values": {"sites": {"La": {"Vzz_1e21_V_per_m2": -6.64, "asymmetry": 0.33, "isotope": "139La", "quadrupole_coupling_size_MHz": 33.1, "highest_NQR_line_MHz": 7.01}, "Y": {"Vzz_1e21_V_per_m2": 1.51, "asymmetry": 0.75}, "Ni1": {"Vzz_1e21_V_per_m2": 3.2, "asymmetry": 0.35, "isotope": "61Ni", "quadrupole_coupling_size_MHz": 12.5, "highest_NQR_line_MHz": 6.39}, "Ni2": {"Vzz_1e21_V_per_m2": 6.95, "asymmetry": 0.46, "isotope": "61Ni", "quadrupole_coupling_size_MHz": 27.2, "highest_NQR_line_MHz": 14.1}, "In1": {"Vzz_1e21_V_per_m2": -3.09, "asymmetry": 0.85, "Vzz_axis": "along b", "isotope": "115In", "quadrupole_coupling_size_MHz": 57.6, "highest_NQR_line_MHz": 9.01}, "In2": {"Vzz_1e21_V_per_m2": -2.04, "asymmetry": 0.67, "Vzz_axis": "at 83° to its shortest bond (to Ni)", "isotope": "115In", "quadrupole_coupling_size_MHz": 38.1, "highest_NQR_line_MHz": 6.1}}}, "structure": {"cell": {"a": 3.821, "b": 12.869, "c": 7.586}, "sites": [["La", "2a", 0, 0, 0], ["Y", "4d", 0, 0.2054, 0.375], ["Ni", "2a", 0, 0, 0.5832], ["Ni", "4e", 0.5, 0.1662, 0.0796], ["In", "2b", 0.5, 0, 0.3414], ["In", "4e", 0.5, 0.1292, 0.7021]], "relaxed_in": "r²SCAN", "starting_structure": "a calculated one from the Open Quantum Materials Database"}, "ground_state": {"method": "r²SCAN", "program": "our DFT code", "energy_above_hull_meV_per_atom": 24, "magnetic_order": "none"}, "notes_on_the_results": {"notes": ["At In1, a coarser mesh of k-points changes the gradient by 6%.", "At In2, a coarser mesh of k-points changes the gradient by 9%.", "By Löwdin's projections, In1's p orbital along the axis of Vzz holds 0.90 electrons, and the two across it 0.77 each on average; In2's p orbital along the axis of Vzz holds 0.84 electrons, and the two across it 0.80 each on average. These counts move charge from anions to cations, so they compare only between sites with like neighbours, and to about 0.03 electron. In our tests an imbalance of under 0.2 electron followed the gradient poorly.", "The gradient at Ni1 and Ni2 is less sure than the known error says. In our repeats of gradients over 0.3 × 10²¹ V/m² that passed our other checks, our DFT code's and VASP's sizes differed by over a quarter at 17 of 48 sites of Ni and 12 of 44 of Ir, against 4% of all others.", "At La, Y, Ni1 and Ni2, a coarser mesh of k-points may change the gradient by up to a quarter, or by 0.04 × 10²¹ V/m² where it is small.", "Where the asymmetry is near 1, Vzz's sign and axis say little."]}, "run_times": {"this_property": ["Our DFT code, r²SCAN single point with electric field gradients, 2 runs (9 atoms): 32 s (1,092 k-points) and 45 s (2,112 k-points) on 16 vCPUs (AMD EPYC).", "Our DFT code, r²SCAN single point (9 atoms, 480 k-points): 60 s on 4 vCPUs (AMD EPYC).", "Together these used 25 vCPU-minutes."]}}